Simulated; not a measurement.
{"formula": "La4N2Se3", "space_group": "C2/c", "property": "infrared spectrum", "method": {"name": "r²SCAN+rVV10, from the harmonic vibrations at Γ and the Born charges, with the response to a field in r²SCAN", "program": "dft", "known_error": "In our tests of r²SCAN on 200 measured infrared and Raman lines of 41 crystals, half of the frequencies were within 1.6% and nine in ten within 7%, soft ones worst, but no intensity was compared with a measurement."}, "notes": ["By symmetry, the optical modes are 13Ag + 14Bg, seen in Raman spectra alone; and 12Au + 12Bu, seen in infrared spectra alone.", "Only a few kinds of bond are examined in naming a mode's motion, so it may also stretch others.", "The lines are at their harmonic, transverse frequencies. Stability away from Γ wasn't calculated. Intensities are areas, averaged over directions and for a mole of the formula as it's written. A relative one has the largest as 100, and is null where symmetry forbids the line. Brackets give the direction of the field that is absorbed. Only the main shares of the kinetic energy are given.", "The remaining notes are on the crystal's structure and ground state.", "The gap in r²SCAN+rVV10 is typically 20 to 30% too narrow, by our tests."], "caution": "Some of these results are doubtful; see the notes after them.", "structure": {"cell": {"a": 13.347, "b": 10.342, "c": 6.57, "beta": 89.96}, "sites": [["La", "8f", 0.1255, 0.1816, 0.0295], ["La", "8f", 0.1647, 0.422, 0.5741], ["N", "8f", 0.2058, 0.3745, 0.9164], ["Se", "4e", 0, 0.4031, 0.25], ["Se", "8f", 0.1162, 0.1308, 0.5356]], "relaxed_in": "r²SCAN+rVV10", "starting_structure": "a calculated one from the Materials Project"}, "values": {"infrared_active_lines": 24, "strongest_line_cm-1": 322, "its_intensity_km_per_mol": 2272, "total_intensity_km_per_mol": 8940, "highest_polar_longitudinal_frequency_cm-1": 532, "lines": [{"frequency_cm-1": 70, "symmetry": "Ag", "relative_intensity": null, "raman_active": true, "kinetic_energy": "La 74%, Se 24%"}, {"frequency_cm-1": 74, "symmetry": "Bu (⊥ b)", "relative_intensity": 5, "raman_active": false, "kinetic_energy": "La 52%, Se 46%"}, {"frequency_cm-1": 76, "symmetry": "Bg", "relative_intensity": null, "raman_active": true, "kinetic_energy": "La 86%"}, {"frequency_cm-1": 78, "symmetry": "Au (∥ b)", "relative_intensity": 0, "raman_active": false, "kinetic_energy": "La 59%, Se 41%"}, {"frequency_cm-1": 78, "symmetry": "Ag", "relative_intensity": null, "raman_active": true, "kinetic_energy": "Se 91%"}, {"frequency_cm-1": 82, "symmetry": "Au (∥ b)", "relative_intensity": 0, "raman_active": false, "kinetic_energy": "La 80%, Se 19%"}, {"frequency_cm-1": 87, "symmetry": "Bu (⊥ b)", "relative_intensity": 7, "raman_active": false, "kinetic_energy": "La 50%, Se 49%"}, {"frequency_cm-1": 87, "symmetry": "Bg", "relative_intensity": null, "raman_active": true, "kinetic_energy": "Se 92%"}, {"frequency_cm-1": 89, "symmetry": "Ag", "relative_intensity": null, "raman_active": true, "kinetic_energy": "La 88%"}, {"frequency_cm-1": 95, "symmetry": "Au (∥ b)", "relative_intensity": 0, "raman_active": false, "kinetic_energy": "La 90%"}, {"frequency_cm-1": 95, "symmetry": "Bg", "relative_intensity": null, "raman_active": true, "kinetic_energy": "La 76%, Se 23%"}, {"frequency_cm-1": 96, "symmetry": "Ag", "relative_intensity": null, "raman_active": true, "kinetic_energy": "La 90%"}, {"frequency_cm-1": 96, "symmetry": "Au (∥ b)", "relative_intensity": 0, "raman_active": false, "kinetic_energy": "Se 79%, La 21%"}, {"frequency_cm-1": 97, "symmetry": "Bg", "relative_intensity": null, "raman_active": true, "kinetic_energy": "La 71%, Se 29%"}, {"frequency_cm-1": 100, "symmetry": "Bu (⊥ b)", "relative_intensity": 0, "raman_active": false, "kinetic_energy": "La 84%"}, {"frequency_cm-1": 112, "symmetry": "Bg", "relative_intensity": null, "raman_active": true, "kinetic_energy": "La 90%"}, {"frequency_cm-1": 116, "symmetry": "Bu (⊥ b)", "relative_intensity": 2, "raman_active": false, "kinetic_energy": "Se 52%, La 48%"}, {"frequency_cm-1": 125, "symmetry": "Bu (⊥ b)", "relative_intensity": 6, "raman_active": false, "kinetic_energy": "Se 81%, La 18%"}, {"frequency_cm-1": 125, "symmetry": "Ag", "relative_intensity": null, "raman_active": true, "kinetic_energy": "La 65%, Se 34%"}, {"frequency_cm-1": 130, "symmetry": "Au (∥ b)", "relative_intensity": 6, "raman_active": false, "kinetic_energy": "Se 59%, La 40%"}, {"frequency_cm-1": 132, "symmetry": "Ag", "relative_intensity": null, "raman_active": true, "kinetic_energy": "Se 59%, La 40%"}, {"frequency_cm-1": 132, "symmetry": "Bg", "relative_intensity": null, "raman_active": true, "kinetic_energy": "Se 89%"}, {"frequency_cm-1": 133, "symmetry": "Au (∥ b)", "relative_intensity": 7, "raman_active": false, "kinetic_energy": "Se 69%, La 31%"}, {"frequency_cm-1": 134, "symmetry": "Bu (⊥ b)", "relative_intensity": 5, "raman_active": false, "kinetic_energy": "La 63%, Se 37%"}, {"frequency_cm-1": 134, "symmetry": "Ag", "relative_intensity": null, "raman_active": true, "kinetic_energy": "Se 72%, La 27%"}, {"frequency_cm-1": 137, "symmetry": "Bg", "relative_intensity": null, "raman_active": true, "kinetic_energy": "Se 79%, La 21%"}, {"frequency_cm-1": 142, "symmetry": "Bg", "relative_intensity": null, "raman_active": true, "kinetic_energy": "La 54%, Se 45%"}, {"frequency_cm-1": 145, "symmetry": "Bu (⊥ b)", "relative_intensity": 6, "raman_active": false, "kinetic_energy": "Se 61%, La 38%"}, {"frequency_cm-1": 146, "symmetry": "Au (∥ b)", "relative_intensity": 10, "raman_active": false, "kinetic_energy": "Se 85%"}, {"frequency_cm-1": 152, "symmetry": "Bg", "relative_intensity": null, "raman_active": true, "kinetic_energy": "Se 58%, La 41%"}, {"frequency_cm-1": 153, "symmetry": "Ag", "relative_intensity": null, "raman_active": true, "kinetic_energy": "Se 65%, La 35%"}, {"frequency_cm-1": 154, "symmetry": "Bu (⊥ b)", "relative_intensity": 11, "raman_active": false, "kinetic_energy": "La 52%, Se 48%"}, {"frequency_cm-1": 158, "symmetry": "Ag", "relative_intensity": null, "raman_active": true, "kinetic_energy": "La 72%, Se 27%"}, {"frequency_cm-1": 159, "symmetry": "Au (∥ b)", "relative_intensity": 0, "raman_active": false, "kinetic_energy": "La 88%"}, {"frequency_cm-1": 174, "symmetry": "Bg", "relative_intensity": null, "raman_active": true, "kinetic_energy": "Se 52%, La 47%"}, {"frequency_cm-1": 181, "symmetry": "Bu (⊥ b)", "relative_intensity": 6, "raman_active": false, "kinetic_energy": "Se 50%, La 48%"}, {"frequency_cm-1": 188, "symmetry": "Ag", "relative_intensity": null, "raman_active": true, "kinetic_energy": "La 93%"}, {"frequency_cm-1": 192, "symmetry": "Au (∥ b)", "relative_intensity": 0, "raman_active": false, "kinetic_energy": "La 99%"}, {"frequency_cm-1": 201, "symmetry": "Bg", "relative_intensity": null, "raman_active": true, "kinetic_energy": "La 91%"}, {"frequency_cm-1": 320, "symmetry": "Ag", "relative_intensity": null, "raman_active": true, "kinetic_energy": "N 97%", "motion": "stretches La–N"}, {"frequency_cm-1": 322, "symmetry": "Au (∥ b)", "relative_intensity": 100, "raman_active": false, "kinetic_energy": "N 96%", "motion": "stretches La–N"}, {"frequency_cm-1": 337, "symmetry": "Bg", "relative_intensity": null, "raman_active": true, "kinetic_energy": "N 99%", "motion": "stretches La–N"}, {"frequency_cm-1": 341, "symmetry": "Bu (⊥ b)", "relative_intensity": 82, "raman_active": false, "kinetic_energy": "N 96%", "motion": "stretches La–N"}, {"frequency_cm-1": 350, "symmetry": "Ag", "relative_intensity": null, "raman_active": true, "kinetic_energy": "N 98%", "motion": "stretches La–N"}, {"frequency_cm-1": 433, "symmetry": "Bu (⊥ b)", "relative_intensity": 26, "raman_active": false, "kinetic_energy": "N 95%", "motion": "stretches La–N"}, {"frequency_cm-1": 439, "symmetry": "Bg", "relative_intensity": null, "raman_active": true, "kinetic_energy": "N 97%", "motion": "stretches La–N"}, {"frequency_cm-1": 445, "symmetry": "Au (∥ b)", "relative_intensity": 11, "raman_active": false, "kinetic_energy": "N 98%", "motion": "stretches La–N"}, {"frequency_cm-1": 456, "symmetry": "Au (∥ b)", "relative_intensity": 17, "raman_active": false, "kinetic_energy": "N 95%", "motion": "stretches La–N"}, {"frequency_cm-1": 459, "symmetry": "Bu (⊥ b)", "relative_intensity": 85, "raman_active": false, "kinetic_energy": "N 95%", "motion": "stretches La–N"}, {"frequency_cm-1": 489, "symmetry": "Bg", "relative_intensity": null, "raman_active": true, "kinetic_energy": "N 97%", "motion": "stretches La–N"}, {"frequency_cm-1": 526, "symmetry": "Ag", "relative_intensity": null, "raman_active": true, "kinetic_energy": "N 99%", "motion": "stretches La–N"}]}, "ground_state": {"method": "r²SCAN+rVV10", "program": "dft", "energy_above_hull_meV_per_atom": 0, "magnetic_order": "none"}, "notes_on_the_results": {"notes": ["The second strongest line, at 459 cm⁻¹, is 85% as strong as the strongest, so a small error could make them change places.", "The Born charges, as means over directions and each element's atoms, are 3.95 for La, −4.02 for N and −2.58 for Se. A line's dipole needn't follow from the mean Born charges, since their principal values run from 3.19 to 5.01 for La and from −3.21 to −2.17 for Se."]}, "run_times": {"this_property": ["r²SCAN+rVV10 finite-difference Γ-point phonons with their ground state (18 atoms, 32 k-points): 4.5 min on 16 vCPUs (AMD EPYC).", "r²SCAN DFPT permittivity and Born charges with their ground state (18 atoms, 32 k-points, further k-points of its own for the field's response): 44 s on 16 vCPUs (AMD EPYC).", "Together these used 84 vCPU-minutes."]}}